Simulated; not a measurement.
{"formula": "PbTaSe2", "space_group": "P-6m2", "property": "relaxed structure and ground state", "method": {"name": "PBEsol", "program": "dft", "in_general": "The crystal is relaxed with density functional theory in a plane-wave PAW code, using PBEsol, a GGA functional, with spin. DFT starts from a learned potential's guess (PET-MAD or PET-OMat) where that lies near the starting structure, and from the starting structure too where the guess goes far. A few collinear magnetic orders are tried wherever a moment survives, and the relaxation keeps the starting symmetry unless such an order lowers it. All this is at 0 K, for perfectly ordered crystals, without zero-point energy, spin–orbit coupling, a Hubbard U or long-range dispersion forces."}, "structure": {"cell": {"a": 3.423, "c": 9.342}, "sites": [["Pb", "1a", 0, 0, 0], ["Ta", "1d", "1/3", "2/3", 0.5], ["Se", "2g", 0, 0, 0.323]], "relaxed_in": "PBEsol", "starting_structure": "a measured one from the Crystallography Open Database", "before_relaxation": {"space_group": "P-6m2", "cell": {"a": 3.44, "c": 9.35}, "sites": [["Pb", "1a", 0, 0, 0], ["Ta", "1d", "1/3", "2/3", 0.5], ["Se", "2g", 0, 0, 0.31]]}}, "values": {"volume_Å3_per_atom": 23.69, "density_g_per_cm3": 9.57, "formation_energy_eV_per_atom": -0.687, "band_gap_eV": 0.0, "magnetic_order": "none"}, "measured": ["Measured at an unlisted temperature: a = 3.440 Å and c = 9.350 Å (Physica B and C (Netherland) 99, 121, 1980; COD 1537921). The relaxed volume is 1.1% smaller. In the measured cell, the relaxed fractional coordinates put every atom within 0.13 Å of its measured place. One Pb atom's 2 nearest Se in the measured crystal lie at a mean of 2.90 Å, and in the relaxed one the same atoms lie at a mean of 3.02 Å. Either the calculation or the measurement may be at fault, since published coordinates are often much less sure than the cell."], "notes_on_the_results": {"notes": ["Relaxed PbTaSe₂: space group P-6m2, 4 atoms in the primitive cell, 23.69 Å³ per atom, 9.57 g/cm³", "Neighbours: Pb has 2 Se at 3.02 Å (180° apart) and 6 Pb at 3.42 Å. Ta has 6 Se at 2.58 Å and 6 Ta at 3.42 Å [TaSe₆ trigonal prism]. Se has 3 Ta at 2.58 Å and 1 Pb at 3.02 Å.", "DFT ends in this structure both from the starting structure and from a learned potential's guess.", "Formation energy: −0.687 eV per atom, from fcc Pb (space group Fm-3m), bcc Ta (space group Im-3m) and trigonal Se (space group P3_121).", "Magnetism: no moments. No lower state came from starting with parallel spins.", "Band gap (PBEsol): none, so it is a metal. The density of states at the Fermi level, averaged over about 0.1 eV, is 0.46 per eV per atom."]}, "run_times": {"this_calculation": ["PBEsol single point, 5 runs (4 atoms): from 5 s (147 k-points, spin-polarised) to 7 s (400 k-points, spin-polarised, light settings) on 4 vCPUs (AMD EPYC), summing to 28 s.", "PBEsol relaxation, 3 runs (4 atoms): from 6 s (192 k-points, 5 steps) to 18 s (2,527 k-points, 4 steps) on 4 vCPUs (AMD EPYC), summing to 33 s.", "PBEsol single point with band energies (4 atoms, 720 k-points, bands at 184 k-points): 11 s on 4 vCPUs (AMD EPYC).", "Together these used 4.8 vCPU-minutes."]}}